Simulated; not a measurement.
{"formula": "V3Mo3Sn2", "space_group": "R32", "property": "relaxed structure and formation energy", "method": {"name": "r²SCAN", "program": "dft", "known_error": "On alloys and other crystals with few anions or none in our tests, it missed measured formation enthalpies by 0.05 eV per atom and volumes by 1.5% on average. Its competing phases and elements may have used any of our builds. Put on one zero, their energies agreed within 0.13 meV per atom in nine of ten, but about one magnetic run in fifty ended in another state."}, "notes": ["A learned potential took the relaxation's first steps, and DFT finished it. No distortion of lower symmetry was looked for, except any that an order of spins or orbitals brings, so the crystal may be unstable against one.", "The values with spin–orbit coupling rest on a further run, with no atom moved. All the others leave it out.", "The hull is built from a list of measured and predicted phases of these elements, in the same method. Most of those were relaxed by a learned potential and then loosely by DFT, which in a few left the potential's cell as it was.", "In our tests the cohesive energies of 22 transition metals missed by 0.4 eV per atom on average, and a compound carries its elements' errors in proportion.", "The states at the Fermi level are averaged over about 0.1 eV.", "The formation energy is relative to bcc V, bcc Mo and grey Sn.", "Our list of phases has no other structure of this formula, so none was compared.", "r²SCAN puts grey tin, the reference for Sn, about 0.1 eV per atom too far below white tin, the metal (against the real difference in Mehl et al., arXiv:2010.07168). So a metal's formation energy can be about 0.1 eV too high for each Sn atom, as our fit to measured intermetallics also finds, with a wide scatter. That changes its energy above the hull only where elemental Sn is a competing phase."], "values": {"formation_energy_eV_per_atom": -0.107, "energy_above_hull_meV_per_atom": 15, "cohesive_energy_eV_per_atom": 4.79, "band_gap_eV": 0.0, "states_at_fermi_level_per_eV_per_atom": 0.45, "unenhanced_sommerfeld_coefficient_mJ_per_K2_per_mol_of_atoms": 1.07, "density_g_per_cm3": 8.97, "volume_Å3_per_atom": 15.69, "magnetic_order": "none", "formation_energy_with_spin_orbit_eV_per_atom": -0.106, "band_gap_with_spin_orbit_eV": 0.0, "states_at_fermi_level_with_spin_orbit_per_eV_per_atom": 0.46, "dimensions_of_bonding": 3, "is_polar": false, "nearest_neighbours_Å": {"V–Mo": 2.5, "V–Sn": 2.76}, "neighbours": {"V": "6 Mo (2 at 2.50, 2 at 3.01 and 2 at 3.12 Å), 4 Sn (2 at 2.76 and 2 at 2.79 Å) and 4 V (2 at 3.02 and 2 at 3.17 Å)", "Mo": "6 V (2 at 2.50, 2 at 3.01 and 2 at 3.12 Å, the nearest two 179° apart), 4 Sn (2 at 2.80 and 2 at 2.84 Å) and 4 Mo (2 at 3.01 and 2 at 3.08 Å)", "Sn": "6 V (3 at 2.76 and 3 at 2.79 Å) and 6 Mo (3 at 2.80 and 3 at 2.84 Å) [icosahedron]"}, "lowest_mixture_of_other_formulas": [{"formula": "VMo2", "space_group": "I4/mmm", "share_of_atoms": 0.562, "formation_energy_eV_per_atom": -0.131, "structure_is_from": "Alexandria"}, {"formula": "V2Sn", "space_group": "I4/mmm", "share_of_atoms": 0.281, "formation_energy_eV_per_atom": -0.17, "structure_is_from": "OQMD"}, {"formula": "Sn", "share_of_atoms": 0.156}], "energy_above_that_mixture_meV_per_atom": 15}, "structure": {"cell": {"a": 7.096, "c": 8.635}, "sites": [["V", "9d", 0.2581, 0, 0], ["Mo", "9e", 0.7552, 0, 0.5], ["Sn", "6c", 0, 0, 0.2391]], "relaxed_in": "r²SCAN", "before_relaxation": {"source": "a guess, made by putting other elements into another crystal's structure, and relaxing or resizing it with learned potentials", "space_group": "R32", "cell": {"a": 7.096, "c": 8.661}, "sites": [["V", "9d", 0.2563, 0, 0], ["Mo", "9e", 0.7541, 0, 0.5], ["Sn", "6c", 0, 0, 0.2413]]}}, "notes_on_the_results": {"notes": ["The relaxed crystal is itself among the listed phases, one built by analogy with a form of V₃Mo₃Si₂.", "No lower state came from starting with parallel or opposed spins."]}, "run_times": {"relaxation_and_ground_state": ["The learned potential PET-OMat, first guess at the structure, which DFT may not use (8 atoms): 9 s on 4 vCPUs (AMD EPYC).", "r²SCAN single point, 8 runs: from 14 s (8 atoms, 256 k-points, light settings) to 60 s (8 atoms, 256 k-points, spin-polarised, light settings) on 4 vCPUs (Intel Xeon), summing to 4.0 min.", "r²SCAN single point, 3 runs (16 atoms, 128 k-points, spin-polarised, light settings): 36 to 64 s each on 16 vCPUs (Intel Xeon), summing to 2.3 min.", "r²SCAN relaxation (8 atoms, 500 k-points, 4 steps): 22 s on 16 vCPUs (Intel Xeon).", "r²SCAN single point with band energies (8 atoms, 500 k-points, bands at 213 k-points): 27 s on 16 vCPUs (Intel Xeon).", "r²SCAN single point with density of states (8 atoms, 128 k-points, 1,024-point k-mesh for the density of states): 26 s on 4 vCPUs (Intel Xeon).", "r²SCAN+SOC single point with density of states (8 atoms, 128 k-points, 1,024-point k-mesh for the density of states): 45 s on 16 vCPUs (Intel Xeon).", "Together these used 81 vCPU-minutes."]}}